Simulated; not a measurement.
{"material": "amorphous Hf₇₆Ti₂₄ oxide", "family": "amorphous high-κ oxides", "design": {"base": "Hf", "second": "Ti", "second_percent": 24, "third": null, "third_percent": 0, "fourth": null, "fourth_percent": 0, "nitrogen": 0}, "nominal_atomic_percent": {"Hf": 25.33, "O": 66.67, "Ti": 8.0}, "method": "One cell of this glass, which learned potentials quenched from the melt and DFT then relaxed. One cell's values scatter about the glass's. Springs kept the hot anions from pairing. So fast a quench leaves more disorder than a real glass has, and the composition may really crystallise or unmix. VASP then calculated the cells in r²SCAN+rVV10 at one k-point, without spin. A cell counts as relaxed if no force is over 0.15 eV/Å. A learned potential proposes how the ions follow a strain or a field, and directions in which it slides are pinned. That can leave one cell's modulus a fifth too high. The moduli are Voigt's averages, an upper bound. Neighbours are counted within 1.32 times the cation's usual distance to its three nearest anions, and their means are over the cations. The mean bond length averages each kind of bond's median. The formation energy is from the elements' crystals and molecules, whose runs had their own cutoff and k-meshes, with no correction. The electrons' responses are plain r²SCAN's. The spectrum is of independent electrons on a finer mesh, with the empty bands raised by HSE06's shift. Tauc's line is fitted where α is 30,000 to 200,000 per cm, and no gap is given where it ends well below the cells' lowest transitions. The index is at 633 nm, from ε∞ in a finite field, with that spectrum's dispersion.", "check_against_measurements": {"summary": "Against measurements on dense films and bulk glasses of oxides and oxynitrides, this method's mean error, and its root-mean-square error in a change, were: density 1% low and 5% (45 cases); Young's modulus 18% low and 21% (29 cases); index 1% high and 3% (34 cases); dielectric constant κ 3% low and 37% (76 cases); Tauc gap 13% low and 23% (31 cases, and 1 with no value). Over amorphous materials of all sorts, they were 1% high and 2% for 50 bond lengths, and 1% high and 13% for 53 coordination numbers. No formation energy or thermal conductivity was compared.", "properties": {"density": {"bar": "met", "least_change_taken_as_resolved": "12%"}, "Young's modulus": {"bar": "missed, with an error in a change of 21% (23% among films), against a bar of 11% and 64% for predicting no change", "least_change_taken_as_resolved": "26%"}, "refractive index": {"bar": "missed, with an error in a change of 4.1% among films, against a bar of 3.5% and 19% for predicting no change", "least_change_taken_as_resolved": "7%"}, "dielectric constant κ": {"bar": "missed, with an error in a change of 37% (45% among films), against a bar of 15% and 90% for predicting no change", "least_change_taken_as_resolved": "57%"}, "Tauc gap": {"bar": "missed, with an error in a change of 23%, against a bar of 9% and 39% for predicting no change", "least_change_taken_as_resolved": "26%"}, "mean bond length": {"bar": "missed, with an error in a change of 2.7% among films, against a bar of 2% and 22% for predicting no change", "least_change_taken_as_resolved": "4%"}, "mean coordination number": {"bar": "missed, with an error in a change of 13% (15% among films), against a bar of 10% and 69% for predicting no change", "least_change_taken_as_resolved": "17%"}}}, "atoms_in_the_cell": {"Hf": 26, "O": 68, "Ti": 8}, "density_g_per_cm3": 8.549, "youngs_modulus_gpa": 156.312, "mean_coordination": 6.529, "mean_bond_length_angstrom": 2.087, "formation_energy_ev_per_atom": -3.649, "static_dielectric_constant": 23.771, "refractive_index": 2.202, "tauc_gap_ev": 3.956, "bulk_modulus_gpa": 151.408, "shear_modulus_gpa": 58.855, "electronic_dielectric_constant": 4.669, "hse06_gap_between_levels_at_gamma_ev": 3.946, "failures": [], "structure_from_the_learned_potential": {"cubic_cell_side_angstrom": 10.614, "positions_angstrom": {"Hf": [[0.479, 7.011, 7.382], [6.308, 2.661, 5.323], [8.562, 2.446, 2.218], [9.461, 9.936, 1.815], [1.925, 0.219, 2.644], [6.202, 10.23, 7.46], [7.098, 0.524, 10.534], [5.406, 10.46, 3.649], [8.699, 2.093, 7.718], [1.303, 3.319, 7.708], [6.78, 3.748, 10.108], [8.997, 4.691, 5.181], [6.993, 6.528, 7.236], [3.754, 5.9, 0.611], [3.259, 0.364, 6.143], [0.545, 2.182, 4.792], [3.26, 4.441, 5.157], [6.054, 4.946, 2.639], [8.268, 10.567, 4.778], [8.836, 8.506, 9.183], [10.612, 7.457, 3.993], [0.773, 7.701, 0.768], [4.159, 9.308, 0.228], [1.007, 0.468, 9.628], [3.449, 7.759, 3.426], [0.727, 4.348, 2.379]], "O": [[7.617, 6.136, 5.455], [3.354, 6.483, 5.043], [1.593, 6.874, 2.735], [6.549, 9.666, 5.412], [0.678, 9.228, 2.536], [2.256, 2.368, 6.036], [5.353, 4.628, 0.786], [3.617, 5.493, 9.343], [7.294, 1.133, 6.462], [1.261, 8.229, 5.562], [10.115, 8.867, 7.519], [2.906, 10.422, 9.728], [4.049, 1.993, 0.58], [1.14, 0.785, 0.928], [9.567, 7.786, 2.019], [4.935, 6.619, 7.107], [1.713, 2.352, 2.905], [7.158, 2.04, 9.068], [7.725, 9.579, 2.914], [0.526, 5.07, 8.388], [5.44, 10.438, 9.515], [4.389, 6.18, 2.605], [10.153, 3.205, 1.371], [1.447, 4.277, 4.355], [6.396, 5.168, 8.598], [7.001, 1.303, 3.755], [5.313, 7.664, 0.495], [2.785, 4.624, 7.104], [8.173, 10.5, 8.697], [10.379, 6.175, 5.657], [8.937, 6.526, 8.03], [5.033, 3.965, 6.158], [9.807, 0.814, 6.001], [8.888, 0.946, 0.814], [0.012, 5.698, 0.76], [9.584, 9.022, 4.802], [2.305, 2.194, 9.071], [7.046, 8.384, 7.999], [7.848, 9.169, 0.364], [6.803, 2.254, 0.994], [5.394, 8.441, 3.199], [4.517, 1.134, 7.595], [4.516, 3.649, 3.482], [3.822, 1.011, 2.907], [4.914, 3.235, 9.082], [4.836, 1.19, 5.149], [1.588, 10.525, 7.35], [3.192, 9.332, 2.018], [10.504, 1.871, 8.62], [2.566, 4.387, 1.422], [3.64, 9.34, 4.773], [1.468, 0.29, 4.713], [10.442, 9.464, 10.479], [7.809, 4.449, 1.438], [9.666, 0.801, 3.271], [0.1, 7.317, 9.47], [7.841, 3.54, 6.488], [9.746, 5.639, 3.268], [7.218, 3.906, 3.944], [5.686, 10.203, 1.418], [10.345, 3.335, 6.395], [7.145, 6.691, 2.448], [4.344, 9.345, 7.151], [8.739, 3.975, 9.315], [2.686, 7.629, 0.217], [2.379, 7.43, 7.775], [9.674, 3.221, 3.885], [8.388, 6.644, 10.476]], "Ti": [[3.506, 2.713, 2.111], [3.599, 7.753, 6.569], [8.738, 6.105, 1.605], [6.603, 8.406, 1.766], [0.358, 9.824, 6.148], [4.003, 1.557, 9.329], [9.713, 5.473, 9.535], [4.556, 4.752, 8.044]]}}, "structure_relaxed_by_dft": {"cubic_cell_side_angstrom": 10.588, "positions_angstrom": {"Hf": [[0.474, 6.989, 7.367], [6.287, 2.66, 5.303], [8.529, 2.449, 2.215], [9.451, 9.918, 1.809], [1.923, 0.22, 2.654], [6.188, 10.218, 7.442], [7.074, 0.527, 10.51], [5.387, 10.431, 3.631], [8.678, 2.1, 7.7], [1.298, 3.303, 7.694], [6.768, 3.742, 10.075], [8.974, 4.684, 5.161], [6.984, 6.508, 7.216], [3.748, 5.879, 0.605], [3.25, 0.37, 6.112], [0.532, 2.176, 4.782], [3.254, 4.444, 5.136], [6.045, 4.937, 2.627], [8.249, 10.544, 4.767], [8.801, 8.482, 9.157], [10.588, 7.445, 3.982], [0.772, 7.687, 0.766], [4.157, 9.274, 0.22], [1.001, 0.463, 9.604], [3.445, 7.746, 3.414], [0.726, 4.329, 2.383]], "O": [[7.581, 6.121, 5.418], [3.356, 6.483, 5.04], [1.589, 6.847, 2.733], [6.524, 9.647, 5.387], [0.686, 9.19, 2.539], [2.24, 2.35, 6.035], [5.343, 4.613, 0.778], [3.577, 5.458, 9.32], [7.267, 1.138, 6.442], [1.267, 8.211, 5.556], [10.086, 8.843, 7.508], [2.892, 10.385, 9.705], [4.031, 1.978, 0.575], [1.128, 0.766, 0.936], [9.545, 7.771, 2.012], [4.925, 6.589, 7.114], [1.696, 2.347, 2.91], [7.131, 2.029, 9.043], [7.716, 9.55, 2.912], [0.528, 5.058, 8.363], [5.426, 10.393, 9.484], [4.377, 6.154, 2.605], [10.123, 3.205, 1.351], [1.44, 4.272, 4.358], [6.38, 5.145, 8.575], [6.991, 1.303, 3.737], [5.317, 7.632, 0.486], [2.765, 4.618, 7.073], [8.147, 10.474, 8.668], [10.344, 6.17, 5.644], [8.918, 6.494, 8.0], [5.016, 3.96, 6.151], [9.773, 0.823, 6.001], [8.853, 0.95, 0.822], [0.019, 5.684, 0.765], [9.568, 9.006, 4.797], [2.293, 2.187, 9.067], [7.027, 8.361, 7.974], [7.835, 9.151, 0.366], [6.763, 2.256, 0.996], [5.391, 8.409, 3.195], [4.51, 1.124, 7.575], [4.517, 3.64, 3.486], [3.808, 1.028, 2.91], [4.904, 3.219, 9.061], [4.825, 1.197, 5.134], [1.579, 10.508, 7.341], [3.196, 9.32, 2.01], [10.478, 1.864, 8.598], [2.564, 4.372, 1.43], [3.626, 9.369, 4.709], [1.454, 0.283, 4.714], [10.415, 9.436, 10.451], [7.796, 4.435, 1.417], [9.658, 0.804, 3.274], [0.09, 7.291, 9.445], [7.813, 3.542, 6.465], [9.72, 5.626, 3.26], [7.218, 3.89, 3.915], [5.67, 10.175, 1.413], [10.318, 3.339, 6.378], [7.137, 6.667, 2.423], [4.329, 9.321, 7.1], [8.724, 3.951, 9.258], [2.684, 7.61, 0.231], [2.37, 7.414, 7.794], [9.657, 3.222, 3.859], [8.374, 6.623, 10.444]], "Ti": [[3.506, 2.711, 2.108], [3.586, 7.719, 6.583], [8.738, 6.075, 1.599], [6.605, 8.378, 1.772], [0.356, 9.806, 6.144], [3.993, 1.552, 9.308], [9.701, 5.447, 9.515], [4.541, 4.736, 8.022]]}}, "run_times": ["melt and quench on the learned potential PET-MAD-S 1.6, 6 runs (99 to 102 atoms): 7,984 to 8,652 s each on 4 vCPUs (AMD EPYC).", "r²SCAN+rVV10 relaxation in VASP, 6 runs (99 to 102 atoms): 374 to 1,021 s each on 16 vCPUs (AMD EPYC, Intel Xeon).", "r²SCAN response to a field in VASP, 4 runs (99 to 102 atoms): 956 to 2,204 s each on 16 vCPUs (AMD EPYC, Intel Xeon).", "r²SCAN+rVV10 force constants in VASP, 4 runs (99 to 102 atoms): 740 to 1,747 s each on 16 vCPUs (AMD EPYC, Intel Xeon).", "r²SCAN+rVV10 elastic constants in VASP, 6 runs (99 to 102 atoms): 1,173 to 2,458 s each on 16 vCPUs (AMD EPYC, Intel Xeon).", "HSE06 levels in VASP, 4 runs (99 to 102 atoms): 217 to 333 s each on 16 vCPUs (AMD EPYC, Intel Xeon).", "r²SCAN optical spectrum in VASP, 4 runs (99 to 102 atoms): 573 to 1,189 s each on 16 vCPUs (AMD EPYC, Intel Xeon)."]}